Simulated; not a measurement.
{"material": "amorphous Ge₄₀Sb₉Te₅₁", "nominal_atomic_percent": {"Ge": 40.0, "Sb": 9.0, "Te": 51.0}, "how_its_cells_were_made": "A learned potential (a NEP) cooled 6 melts of about 99 atoms (starting temperature 1200 K) at 0.7 to 6.3 K/ps, under 0.3 GPa, and another, PET-MAD, annealed them. VASP, in r²SCAN+rVV10 without spin, then relaxed each glass's atoms and volume at 0 K. The melts were cooled under a load, which was chosen to bring six trial glasses near their measured densities. So fast a quench leaves more disorder than a real glass has, and the composition may really crystallise or unmix.", "remarks": ["Some of these results are doubtful; see the notes after them."], "cell": "Number 3 of 5. One cell's values scatter about the glass's.", "atoms_in_the_cell": {"Ge": 41, "Sb": 10, "Te": 52}, "structure": {"method": "A learned potential's quench, last relaxed in r²SCAN+rVV10 by our DFT code.", "cubic_cell_side_angstrom": 14.724, "positions_angstrom": {"Ge": [[11.96, 12.21, 13.52], [2.41, 8.72, 13.17], [3.17, 13.55, 10.05], [8.49, 6.98, 2.46], [12.24, 9.95, 4.72], [7.08, 2.65, 10.25], [8.6, 1.61, 12.18], [7.63, 4.52, 14.62], [10.62, 8.26, 3.41], [5.25, 13.95, 13.33], [10.29, 2.06, 8.07], [9.52, 14.54, 7.37], [10.52, 11.78, 5.44], [10.91, 8.97, 11.27], [8.87, 0.69, 3.24], [11.01, 8.45, 8.13], [6.52, 12.71, 4.53], [13.21, 8.28, 0.14], [8.33, 11.9, 0.94], [9.32, 12.41, 11.02], [5.08, 3.02, 8.27], [13.61, 3.28, 13.11], [5.59, 7.94, 0.39], [1.23, 0.45, 12.48], [13.89, 11.22, 3.25], [0.48, 6.88, 8.7], [5.52, 2.34, 2.01], [7.81, 8.59, 6.36], [8.81, 13.67, 5.14], [12.47, 5.13, 11.79], [2.7, 2.99, 5.61], [3.15, 10.6, 7.05], [3.43, 14.02, 7.51], [1.16, 10.5, 11.64], [0.01, 7.64, 3.69], [13.85, 2.38, 9.05], [13.85, 6.92, 12.86], [4.66, 3.52, 13.17], [14.69, 10.07, 1.1], [4.14, 11.61, 1.84], [4.95, 14.44, 5.55]], "Sb": [[5.52, 9.73, 10.12], [7.43, 2.88, 4.01], [10.57, 1.0, 0.91], [12.09, 0.38, 4.78], [0.48, 4.0, 4.42], [14.45, 0.44, 1.42], [6.14, 9.74, 4.46], [3.92, 6.92, 7.34], [1.56, 12.28, 4.1], [0.09, 4.44, 0.65]], "Te": [[10.17, 6.25, 11.67], [4.77, 7.81, 12.4], [2.53, 9.43, 4.82], [14.14, 6.16, 5.9], [11.95, 13.37, 7.24], [3.25, 13.7, 0.47], [11.08, 9.61, 14.11], [6.01, 7.05, 3.41], [8.27, 10.08, 11.68], [12.63, 2.49, 2.25], [12.57, 6.56, 2.02], [0.2, 0.3, 4.54], [12.18, 12.88, 2.21], [2.54, 9.28, 1.11], [1.59, 6.13, 13.32], [13.13, 5.06, 9.21], [8.58, 3.98, 8.42], [13.26, 9.51, 7.12], [9.18, 4.39, 2.38], [0.56, 13.59, 10.26], [8.64, 10.36, 3.25], [11.56, 1.56, 10.28], [6.0, 10.75, 0.03], [13.15, 0.67, 13.41], [6.61, 7.17, 8.37], [0.75, 2.86, 11.26], [6.9, 13.95, 2.1], [9.26, 10.54, 7.57], [10.13, 3.16, 13.78], [11.88, 12.01, 10.73], [6.62, 4.83, 11.73], [10.0, 7.05, 5.86], [2.69, 5.33, 9.3], [1.88, 2.28, 0.67], [6.55, 1.72, 14.08], [13.97, 8.58, 10.89], [2.7, 9.16, 9.14], [7.9, 13.83, 9.32], [3.58, 1.21, 3.84], [4.13, 11.74, 11.71], [4.86, 4.79, 0.91], [14.69, 11.82, 13.84], [5.55, 11.53, 7.54], [8.97, 13.85, 13.21], [8.12, 7.32, 14.54], [4.08, 0.87, 11.39], [1.98, 5.89, 2.98], [11.87, 2.9, 6.17], [6.58, 1.24, 6.85], [2.51, 1.79, 7.97], [1.26, 12.48, 6.95], [4.81, 4.51, 5.88]]}}, "density": {"method": "The volume that VASP's r²SCAN+rVV10 gave after the learned potential's quench.", "known_error": "It was about 4% under the measured density in 32 chalcogenide glasses and films.", "g_per_cm3": 5.63}, "thermal_conductivity": {"method": "Calculated by the harmonic theory of Allen and Feldman, in r²SCAN+rVV10 without spin, by our plane-wave PAW DFT code. That relaxed the cell's atoms again at its volume, to 0.003 eV/Å, and found its force constants by perturbation theory, at 300 eV and Γ. They were interpolated to 4×4×4 wavevectors. The long-ranged forces of the Born charges are left out in this cell, where the filled and empty levels at that k-point, which may be a defect's, lie within 0.5 eV, and the levels there are smeared by 0.05 eV. A mode's diffusivity sums its couplings to the others by the heat flux, and we gave that sum's delta function a Gaussian's standard deviation of 0.3 meV, which is four spacings of the lower half of the modes. The modes have Bose–Einstein statistics, and the structure is frozen at every temperature. Anharmonicity, the long free paths of sound waves, any electrons' heat and a film's interfaces are left out.", "known_error": "It usually reads low, and it failed its check on changes. For about 35 chalcogenide glasses and films at room temperature, it gave a median of about 0.75 of the measured value, and 0.6 to 1.15 for eight in ten. Most bulk selenides read about 0.7, as did Ge₂Sb₂Te₅, the best-measured film, while one laboratory's films and two Te-rich glasses mostly read high. It followed the changes among bulk Ge–Ga–Se glasses, but among like tellurides it did worse than assuming none. Other temperatures are unchecked, and many such glasses soften or crystallise below 600 K.", "at_300_k_w_per_m_k": 0.174, "along_x_y_and_z_at_300_k_w_per_m_k": [0.168, 0.187, 0.166], "by_temperature_w_per_m_k": {"100 K": 0.162, "150 K": 0.169, "200 K": 0.172, "250 K": 0.173, "300 K": 0.174, "400 K": 0.175, "500 K": 0.175, "600 K": 0.175}}, "notes_on_the_results": {"remarks": ["1 of the 6 melts showed Bragg peaks at first, and ended amorphous only when cooled again, faster.", "1 of the 6 melts ended with crystallites or stacked layers, and is left out."]}, "run_times": ["r²SCAN+rVV10 relaxation, perturbation theory and Allen–Feldman sums in our DFT code (103 atoms): 3,376 s on 16 vCPUs (AMD EPYC)."]}